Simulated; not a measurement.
{"material": "ZnO with Cd on 25% of the cation sites, as a (0001) film at -2% biaxial strain", "series": ["ZnO with 12 X on cation sites, in a cell of 48 formula units, as a film at -2% strain: the element X changes", "ZnO with n Cd on cation sites, in a cell of 48 formula units, as a film at -2% strain: the number n changes", "ZnO with 12 Cd on cation sites, in a cell of 48 formula units, as a film: the strain changes"], "method": "Plane-wave PAW DFT in our DFT code, with static nuclei, in a neutral periodic cell of 48 formula units, Zn36Cd12O48. Structures were searched with the learned potential PET-MAD, which also proposed the steps, and relaxed on r²SCAN+rVV10's forces at the k-point (¼, ¼, ¼). Values in r²SCAN, PBEsol and LDA are each relaxed again in that functional, on its own lattice, and HSE06's are single points on the r²SCAN+rVV10 structures. Energies, gaps and charges are taken on four k-points that include Γ, after a search for lower electronic states, which also tries spin in the main method, and in the others if the gap is narrow. A gap is between the last filled and the first empty level there, a defect's included. The smooth cutoff is centred at 570 eV, or 510 eV in HSE06. The film is a bulk cell with no surfaces, whose plane is held at this strain from the same composition's stress-free wurtzite phase (positive is tensile). Its height is free. The cations are in one fixed quasi-random arrangement. Coordinations are Hoppe's effective ones, with their weighted bond lengths. The layered structure is the wurtzite's own cell, relaxed with each column's mean buckling held at zero, so it needn't be a minimum. Two cells' levels are lined up by the mean electrostatic potential at their O atoms. There is no vibrational, surface or interface energy.", "known_errors": ["The checks against measurements give mean differences, for r²SCAN+rVV10 unless another method is named. Our marks were set beforehand. A value's is in brackets, and changes between compositions or stresses have to be within 50% of their size, with 80% going the right way.", "The lattice constant a, against AlScN and GaScN films: 0.8% off on 13 values (mark 1%); the changes are 31% off; 9 of 9 go the right way. This met our marks.", "The ratio c/a, against AlScN, AlBN, GaScN and ZnMgO films: 0.9% off on 20 values (mark 1.5%); the changes are 33% off; 12 of 12 go the right way. This met our marks.", "The HSE06 gap, against AlScN, AlBN, AlYN and ZnMgO films: 12% off on 13 values (mark 10%); the changes are 39% off; 7 of 8 go the right way. This missed our marks.", "The dopant's share past which rock salt is lower than wurtzite, against where it first appears in films: 33% off on 4 values (mark 25%). This missed our marks. It's 49% against 35 to 40% in AlScN, 37% against 58% in ZnMgO, and 19% against 30% in AlCrN.", "Other dopants weren't checked, nor the effects of vacancies or strain.", "VASP's r²SCAN+rVV10 differs by 1% on 7 energies (of 339 meV per formula unit on average).", "In undoped crystals, on 33 energies (of 350 meV per formula unit on average), the differences from the RPA are 3% for r²SCAN+rVV10, 5% for r²SCAN, 9% for PBEsol, 6% for LDA and 4% for HSE06.", "A doped cell's stress-free phases are searched twice, the second time harder. So a lower form may remain.", "Another quasi-random arrangement of the dopants changed 36 energies between phases by 5% on average, and 27 meV per formula unit at most."], "changes": {"from": "ZnO with Cd on 25% of the cation sites, as a (0001) film at 0% biaxial strain", "the wurtzite phase's gap, in eV": {"r²SCAN+rVV10": -0.04, "r²SCAN": -0.04, "PBEsol": -0.04, "LDA": -0.05, "HSE06": -0.03, "methods_agree_on_the_sign": "too close to tell"}, "the wurtzite phase's last filled and first empty levels, in eV": {"HSE06": [0.07, 0.04]}}, "phases": {"wurtzite": {"search": "PET-MAD relaxed 17 starts, of which 17 kept this phase, and r²SCAN+rVV10 refined 1.", "r²SCAN+rVV10": {"a_A": 3.253, "c_A": 5.427, "c_over_a": 1.668, "mean_u": 0.3706, "least_and_most_buckling_of_a_column_A": [0.53, 0.78], "volume_per_cation_site_A3": 24.87, "by_element": {"Zn": {"coordination": 4.0, "bond_A": 1.961, "bader_charge_e": 1.29}, "Cd": {"coordination": 4.0, "bond_A": 2.165, "bader_charge_e": 1.21}, "O": {"coordination": 3.8, "bond_A": 1.992, "bader_charge_e": -1.27}}, "mean_stress_in_the_plane_GPa": -3.6}, "r²SCAN": {"a_A": 3.264, "c_A": 5.442}, "PBEsol": {"a_A": 3.254, "c_A": 5.444}, "LDA": {"a_A": 3.212, "c_A": 5.382}, "gap_eV": {"r²SCAN+rVV10": 0.72, "r²SCAN": 0.77, "PBEsol": 0.27, "LDA": 0.31, "HSE06": 1.97}}, "layered hexagonal (held flat)": {"not_found": "In r²SCAN+rVV10 it distorted past our own limit of 0.40 Å rms. It ended 0.85 Å rms from that lattice's sites. That end lies at +238.4 meV per formula unit from the wurtzite phase."}}, "r²SCAN+rVV10_structure_of_the_wurtzite_phase": {"cell_A": [[9.759, 0.0, 0.0], [0.0, 11.269, 0.0], [0.0, 0.0, 10.855]], "fractional_positions": {"Zn": "0.9977 0.0054 0.9967; 0.1574 0.2524 0.0038; 0.9975 0.1638 0.2483; 0.1608 0.4140 0.2446; 0.9921 0.0038 0.4999; 0.1527 0.2539 0.4971; 0.9947 0.1671 0.7507; 0.1547 0.4133 0.7558; 0.9966 0.4974 0.9953; 0.9994 0.6684 0.2538; 0.1583 0.9234 0.2552; 0.9957 0.5013 0.5050; 0.1558 0.7531 0.4981; 0.9921 0.6643 0.7429; 0.1562 0.9181 0.7437; 0.3256 0.1754 0.2570; 0.5041 0.4129 0.2516; 0.5079 0.2494 0.4892; 0.3285 0.4936 0.0048; 0.5053 0.7451 0.9925; 0.5037 0.9230 0.2559; 0.5072 0.7514 0.5059; 0.5080 0.9153 0.7433; 0.8356 0.2502 0.9941; 0.6743 0.1625 0.2593; 0.6755 0.9974 0.4993; 0.8350 0.2485 0.5046; 0.6744 0.1611 0.7394; 0.8376 0.4149 0.7505; 0.6717 0.5042 0.9949; 0.8366 0.7490 0.9943; 0.8424 0.9175 0.2510; 0.6729 0.5015 0.5068; 0.8355 0.7515 0.5012; 0.6769 0.6703 0.7507; 0.8389 0.9162 0.7450", "Cd": "0.1526 0.7498 0.0018; 0.3330 0.9945 0.0124; 0.5096 0.2511 0.0137; 0.3335 0.0016 0.4923; 0.3275 0.1657 0.7474; 0.5068 0.4119 0.7498; 0.3383 0.6664 0.2501; 0.3282 0.4943 0.4942; 0.3289 0.6725 0.7513; 0.6734 0.9950 0.0026; 0.8384 0.4134 0.2522; 0.6704 0.6729 0.2501", "O": "0.0002 0.0031 0.1792; 0.1601 0.2486 0.1860; 0.9942 0.1655 0.4304; 0.1431 0.4130 0.4239; 0.9965 0.0067 0.6805; 0.1467 0.2561 0.6776; 0.9994 0.1688 0.9323; 0.1629 0.4155 0.9380; 0.0121 0.5110 0.1756; 0.1558 0.7609 0.1998; 0.9952 0.6631 0.4352; 0.1463 0.9149 0.4343; 0.9985 0.4998 0.6855; 0.1457 0.7563 0.6792; 0.9836 0.6539 0.9221; 0.1533 0.9253 0.9227; 0.3313 0.0054 0.2146; 0.5038 0.2429 0.2125; 0.3275 0.1883 0.4382; 0.5192 0.4153 0.4327; 0.3329 0.9810 0.6914; 0.5141 0.2370 0.6687; 0.3217 0.1757 0.9458; 0.5010 0.4301 0.9464; 0.3338 0.4824 0.1881; 0.5015 0.7714 0.1707; 0.3329 0.6837 0.4516; 0.5184 0.9106 0.4347; 0.3163 0.4896 0.6921; 0.5168 0.7512 0.6849; 0.3396 0.6584 0.9525; 0.5004 0.9043 0.9221; 0.6729 0.9990 0.2014; 0.8319 0.2350 0.1753; 0.6744 0.1627 0.4397; 0.8334 0.4138 0.4507; 0.6733 0.9963 0.6818; 0.8347 0.2521 0.6854; 0.6798 0.1699 0.9188; 0.8323 0.4146 0.9343; 0.6569 0.4952 0.1746; 0.8505 0.7591 0.1750; 0.6701 0.6656 0.4486; 0.8362 0.9133 0.4327; 0.6847 0.5085 0.6864; 0.8350 0.7541 0.6813; 0.6722 0.6678 0.9334; 0.8510 0.9085 0.9248"}}, "run_times": ["one phase's search with PET-MAD, and its r²SCAN+rVV10 relaxations in our DFT code, 2 runs (96 atoms): 112 to 155 s each on 4 vCPUs (AMD EPYC).", "one phase's r²SCAN+rVV10 relaxations in our DFT code as a clamped film, with starts and steps from PET-MAD (96 atoms): 105 s on 8 vCPUs (AMD EPYC).", "one route's r²SCAN+rVV10 relaxations and elastic bands in our DFT code, with starts and steps from PET-MAD (96 atoms): 2,929 s on 8 vCPUs (AMD EPYC 9755).", "r²SCAN+rVV10 single points in our DFT code, with a search for lower electronic states and Bader charges (96 atoms): 692 s on 8 vCPUs (AMD EPYC 9755).", "the phases, bands and saddle relaxed again in r²SCAN, in our DFT code, with steps from PET-MAD (96 atoms): 1,341 s on 8 vCPUs (AMD EPYC 9755).", "r²SCAN single points in our DFT code, with a search for lower electronic states (96 atoms): 279 s on 8 vCPUs (AMD EPYC 9755).", "the phases, bands and saddle relaxed again in PBEsol, in our DFT code, with steps from PET-MAD (96 atoms): 1,136 s on 8 vCPUs (AMD EPYC 9755).", "PBEsol single points in our DFT code, with a search for lower electronic states (96 atoms): 364 s on 8 vCPUs (AMD EPYC 9755).", "the phases, bands and saddle relaxed again in LDA, in our DFT code, with steps from PET-MAD (96 atoms): 1,107 s on 8 vCPUs (AMD EPYC 9755).", "LDA single points in our DFT code, with a search for lower electronic states (96 atoms): 339 s on 8 vCPUs (AMD EPYC 9755).", "HSE06 single points in our DFT code, with a search for lower electronic states (96 atoms): 77 s on one H100."]}